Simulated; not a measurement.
{"formula": "Sr2CuGaO3S", "space_group": "P4/nmm", "property": "Seebeck coefficient against doping and temperature", "of": {"carriers": "electrons"}, "method": {"name": "Boltzmann equation at a constant relaxation time, on r²SCAN's bands with spin–orbit coupling", "program": "The DFT code and BoltzTraP2 26.3.1", "known_error": "In our only tests with gaps over 1 eV in r²SCAN, on three oxides and TiCoSb, whose gaps reach 2.2 eV, it fell short of all 14 measured coefficients, typically by a third. Our checks add no k-points between the lines that a note describes, so a value can occasionally be off by several times what they show, above all where many bands cross near an edge, as in a supercell."}, "notes": ["Each mass is that of one parabolic band with as many electrons and the same conductivity or Seebeck coefficient.", "The values without an axis are for grains of all orientations side by side.", "While one sign of carrier conducts, the coefficient depends on how the relaxation time changes with energy, and not on its length. The second set of values has scattering in proportion to the density of states, which in doped crystals missed measurements by more, nearly always falling short, and sometimes had the wrong sign.", "The highest power factor is sought among the dopings of 10¹⁷ to 10²¹ per cm³ that give the coefficient the carriers' own sign, and leave the Fermi level within 0.5 eV of the gap.", "Doping only moves the Fermi level in the static crystal's bands, which is crude at 10²¹ per cm³. Phonon drag and polarons are left out, and whether the crystal can be so doped or so heated isn't calculated.", "The remaining notes are on the crystal's structure and ground state.", "r²SCAN puts Cu's and Ag's filled d levels too high, so such a compound's gap is typically 0.8 to 1.5 eV too narrow, and can close."], "caution": "Some of these results are doubtful; see the notes after them.", "structure": {"origin_choice": 2, "cell": {"a": 3.858, "c": 15.749}, "sites": [["Sr", "2c", 0.25, 0.25, 0.1843], ["Sr", "2c", 0.25, 0.25, 0.4133], ["Cu", "2a", 0.75, 0.25, 0], ["Ga", "2c", 0.25, 0.25, 0.6884], ["O", "2c", 0.25, 0.25, 0.5693], ["O", "4f", 0.75, 0.25, 0.2884], ["S", "2c", 0.25, 0.25, 0.9099]], "relaxed_in": "r²SCAN", "starting_structure": "a calculated one from the Materials Project"}, "values": {"net_doping_per_cm3": [1e+18, 1e+19, 1e+20, 1e+21], "seebeck_coefficient_microvolt_per_K": {"300 K": [-346, -163, -45, null], "600 K": [-437, -244, -85, null], "900 K": [-488, -294, -120, null]}, "seebeck_coefficient_with_scattering_by_density_of_states_microvolt_per_K": {"300 K": [-297, -119, -27, null], "600 K": [-384, -193, -57, null], "900 K": [-437, -244, -84, null]}, "seebeck_coefficient_by_axis_microvolt_per_K": {"a": {"300 K": [-348, -166, -52, null], "600 K": [-444, -252, -94, null], "900 K": [-497, -304, -128, null]}, "c": {"300 K": [-339, -153, -6, null], "600 K": [-410, -214, -29, null], "900 K": [-444, -247, -55, null]}}, "conductivity_over_relaxation_time_1e18_per_ohm_m_s": {"300 K": [0.087, 0.85, 6.9, null], "600 K": [0.08, 0.78, 6.6, null], "900 K": [0.074, 0.72, 6.3, null]}, "conductivity_over_relaxation_time_by_axis_1e18_per_ohm_m_s": {"a": {"300 K": [0.1, 0.99, 8.9, null], "600 K": [0.096, 0.95, 8.7, null], "900 K": [0.092, 0.91, 8.5, null]}, "c": {"300 K": [0.059, 0.56, 2.9, null], "600 K": [0.048, 0.45, 2.5, null], "900 K": [0.037, 0.35, 2.1, null]}}, "undoped_seebeck_coefficient_microvolt_per_K": {"600 K": -649, "900 K": -449}, "undoped_seebeck_coefficient_with_scattering_by_density_of_states_microvolt_per_K": {"600 K": -981, "900 K": -662}, "undoped_seebeck_coefficient_by_axis_microvolt_per_K": {"a": {"600 K": -573, "900 K": -409}, "c": {"600 K": -1035, "900 K": -692}}, "undoped_conductivity_over_relaxation_time_1e18_per_ohm_m_s": {"600 K": 6.8e-05, "900 K": 0.005}, "undoped_conductivity_over_relaxation_time_by_axis_1e18_per_ohm_m_s": {"a": {"600 K": 8.5e-05, "900 K": 0.0065}, "c": {"600 K": 3.4e-05, "900 K": 0.0021}}, "undoped_carriers_of_each_sign_per_cm3": {"600 K": 700000000000000.0, "900 K": 5.7e+16}, "fermi_level_above_the_conduction_band_bottom_eV": {"300 K": [-0.04, 0.04, 0.21, null], "600 K": [-0.13, 0.0, 0.2, null], "900 K": [-0.25, -0.07, 0.19, null]}, "conductivity_mass_in_electron_masses": {"300 K": [0.32, 0.33, 0.41, null], "600 K": [0.35, 0.36, 0.43, null], "900 K": [0.38, 0.39, 0.44, null]}, "seebeck_mass_in_electron_masses": {"300 K": [0.32, 0.32, 0.33, null], "600 K": [0.32, 0.32, 0.32, null], "900 K": [0.32, 0.32, 0.32, null]}, "highest_power_factor_over_relaxation_time_1e10_W_per_m_K2_s": {"300 K": 2.3, "600 K": 5.9, "900 K": 9.5}, "doping_at_that_power_factor_per_cm3": {"300 K": 2e+19, "600 K": 4e+19, "900 K": 6e+19}, "seebeck_coefficient_at_that_power_factor_microvolt_per_K": {"300 K": -134, "600 K": -149, "900 K": -154}, "gap_of_these_bands_eV": 1.18}, "ground_state": {"method": "r²SCAN", "program": "dft", "energy_above_hull_meV_per_atom": 15, "magnetic_order": "none"}, "notes_on_the_results": {"notes": ["The bands have a gap of 1.18 eV, against a gap of 1.19 eV without spin–orbit coupling.", "The sums count the calculated bands' states within 1.2 eV of the band edges, with BoltzTraP2's limit on the Fermi function's argument (fd._FD_XMAX) set to 60. For the second set, our script finds the mean squared velocity at each energy in bins of 0.005 meV, on up to eight randomly shifted k-meshes.", "BoltzTraP2 interpolated the bands from 283 k-points that symmetry leaves distinct, and misses further points near the edges by about 1 meV. The crystal's lattice planes lie up to 15.7 Å apart, so each k-point near a band edge was put on a line of 16 across the zone, at right angles to those planes. As a check, the sums were repeated with lines of half as many, and with a Fourier series that is smoother from one line to the next, each time with other random shifts. That changes the given tables of Seebeck coefficients and conductivities by 1% or less, with a coefficient's size taken as at least 86 μV/K and at most 500.", "The undoped values hang on the gap, and the coefficient above all on the assumption that electrons and holes have the same relaxation time. At 600 and 900 K they hold only for a perfect crystal, since a real one's defects can outnumber so few carriers. At 300 K so few carriers cross the gap that they aren't given.", "A null Seebeck coefficient at one doping is where the Fermi level would lie over 0.5 eV beyond the gap, which wasn't calculated."]}, "run_times": {"this_property": ["r²SCAN+SOC single point with band energies, 4 runs (16 atoms, 36 k-points): from 17 s (bands at 30 k-points) to 2.2 min (bands at 203 k-points) on 16 vCPUs, summing to 3.4 min.", "BoltzTraP2, band interpolation and Boltzmann transport, 3 runs (16 atoms, 6 bands): from 11 s (155 irreducible k-points) to 20 s (283 irreducible k-points) on 4 vCPUs (AMD EPYC), summing to 49 s.", "Together these used 58 vCPU-minutes."]}}